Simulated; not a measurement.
{"formula": "Cd4ZnS5", "space_group": "R3m", "property": "point defect", "of": {"defect": "Cd on Zn's site"}, "method": {"name": "r²SCAN supercell at one k-point, searched from several starting structures in PBEsol, corrected for its size, and set against HSE06's band edges", "program": "VASP 6.6.1, with our DFT code for the band edges and the permittivity, and pydefect 0.10.1 for the correction", "known_error": "This sort of defect wasn't checked systematically, but donors' levels deeper than 0.1 eV were 0.4 eV from measured ones on average, and anion vacancies' 0.6 eV; formation energies were 0.5 eV off for Schottky and Frenkel pairs, nearly all in halides, and a like calculation of neutral oxygen vacancies was 0.8 eV off."}, "notes": ["Charges from +2 to −2 were calculated, in a supercell of 70 atoms whose images lie 10.8 Å apart. There, at one mean-value k-point, away from Γ, VASP relaxed 17 defect structures with PBEsol, and then, with r²SCAN, the best at each charge that the defect held. A relaxation stops, often at its first step in the second functional, once it is predicted to gain under 4 meV more in the first or 8 meV in the second, and that gain is counted. One that runs out of steps may have up to 50 meV left. The size correction (after Kumagai and Oba) uses a static permittivity of 8.9 to 9.4 by axis.", "An electron that might trap itself beside it wasn't sought. Only the nearest neighbours are listed, so longer bonds may be left out.", "The remaining notes are on the crystal's structure and ground state.", "The gap in r²SCAN is typically 20 to 30% too narrow, by our tests."], "caution": "Some of these results are doubtful; see the notes after them.", "structure": {"cell": {"a": 4.078, "c": 50.371}, "sites": [["Cd", "3a", 0, 0, 0], ["Cd", "3a", 0, 0, 0.1963], ["Cd", "3a", 0, 0, 0.4019], ["Cd", "3a", 0, 0, 0.5981], ["Zn", "3a", 0, 0, 0.7988], ["S", "3a", 0, 0, 0.0503], ["S", "3a", 0, 0, 0.2465], ["S", "3a", 0, 0, 0.4524], ["S", "3a", 0, 0, 0.6484], ["S", "3a", 0, 0, 0.8449]], "relaxed_in": "r²SCAN", "starting_structure": "a calculated one from the Alexandria database"}, "values": {"host_band_gap_eV": 2.2, "stable_charges": [0], "transition_levels": [], "formation_energy_with_fermi_level_at_valence_band_top_eV": {"+2": 0.32, "0": -0.29}, "formation_energy_with_fermi_level_in_mid_gap_eV": -0.29, "growth_for_these_energies": {"favours_the_defect": "most", "chemical_potentials_from_elements_at_0_K_eV": {"Cd": 0.0, "Zn": -0.34}, "in_equilibrium_with": ["the phases into which the crystal would decompose, in its place", "solid CdS from the Materials Project", "solid ZnS from the Materials Project"]}}, "ground_state": {"method": "r²SCAN", "program": "our DFT code", "energy_above_hull_meV_per_atom": 24, "magnetic_order": "none"}, "notes_on_the_results": {"notes": ["Its formation energy is below zero at every Fermi level, so either the crystal takes up this defect in bulk, or a competing phase that would limit it isn't listed.", "Aligned by the mean electrostatic potential, HSE06's valence-band top lies 0.39 eV below r²SCAN's, and its conduction-band bottom 0.20 eV above r²SCAN's, whose gap is 1.61 eV with the supercell's settings. Unless it is said below, a deep level stays put while those edges move, so its depth changes by that edge's shift.", "The defect is neutral at every Fermi level, with no level in the gap. No positive state was found to be stable in the gap (though the crossing (+2/0) lies only 0.30 eV inside the valence band).", "At a charge of 0, it has 4 S at 2.51 to 2.60 Å, where Zn had 4 S at 2.33 to 2.44 Å.", "At a charge of +2 it or the atoms near it can rearrange, but the best such structure that was found misses being stable by 0.61 eV where it comes nearest: it has 3 S at 2.46 to 2.54 Å, where Zn had 4 S at 2.33 to 2.44 Å (of which 1 S is now 3.17 Å away), and lies 0.8 Å off the site, and one S atom has moved 1.3 Å off its site, and two S have formed a bond of 2.13 Å.", "These energies put the crystal 24 meV per atom above its competing phases of other formulas, which is within the functional's error, so it is taken as level with them, which narrows the chemical potentials' range or fixes them."]}, "run_times": {"this_property": ["Our DFT code, r²SCAN single point (10 atoms, 49 k-points): 5 s on 4 vCPUs (AMD EPYC 9R45).", "Our DFT code, HSE06 single point (10 atoms, 49 k-points): 45 s on 16 vCPUs (AMD EPYC).", "Our DFT code, r²SCAN single point with band energies (10 atoms, 100 k-points, bands at 4 k-points): 14 s on 4 vCPUs (Intel Xeon 6975P-C).", "Our DFT code, r²SCAN DFPT Γ-point phonons, permittivity and Born charges with their ground state (10 atoms, 100 k-points, further k-points of its own for the field's response): 55 s on 16 vCPUs (AMD EPYC).", "pydefect, finite-size charge corrections, 15 runs: 2 to 3 s each on 4 vCPUs (Intel Xeon), summing to 32 s.", "Its runs, timed or not, include those on the perfect crystal, and any on an element, but not those behind its hull of competing phases."]}}